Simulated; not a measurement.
{"formula": "PtAl", "space_group": "P2_13", "property": "relaxed structure and ground state", "method": {"name": "vdW-DF3-opt2", "program": "VASP 6.6.1", "in_general": "The crystal is relaxed with density functional theory in VASP, a plane-wave PAW code, using vdW-DF3-opt2, a nonlocal van der Waals functional, with spin. DFT starts from a learned potential's guess (PET-MAD or PET-OMat) where that lies near the starting structure, and from the starting structure too where the guess goes far. A few collinear magnetic orders are tried wherever a moment survives, and the relaxation keeps the starting symmetry unless such an order lowers it. All this is at 0 K, for perfectly ordered crystals, without zero-point energy, spin–orbit coupling or a Hubbard U. VASP gives the energies, forces and stresses, and our own optimiser moves the atoms and the cell, with the stress corrected for the finite cutoff."}, "values": {"volume_Å3_per_atom": 14.63, "density_g_per_cm3": 12.6, "formation_energy_eV_per_atom": -1.047, "band_gap_eV": 0.0, "magnetic_order": "none"}, "structure": {"cell": {"a": 4.891}, "sites": [["Pt", "4a", 0.0941, 0.0941, 0.0941], ["Al", "4a", 0.406, 0.406, 0.406]], "relaxed_in": "vdW-DF3-opt2", "starting_structure": "a calculated one from the Materials Project", "before_relaxation": {"space_group": "P2_13", "cell": {"a": 4.879}, "sites": [["Pt", "4a", 0.0949, 0.0949, 0.0949], ["Al", "4a", 0.406, 0.406, 0.406]]}}, "notes_on_the_results": {"notes": ["Relaxed PtAl: space group P2_13, 8 atoms in the primitive cell, 14.63 Å³ per atom, 12.60 g/cm³", "Neighbours: Pt has 7 Al (6 at 2.61 and 1 at 2.64 Å) and 6 Pt at 3.03 Å. Al has 7 Pt (6 at 2.61 and 1 at 2.64 Å) and 6 Al at 3.03 Å.", "Formation energy: −1.047 eV per atom, from fcc Pt (space group Fm-3m) and fcc Al (space group Fm-3m).", "Magnetism: no moments. No lower state came from starting with parallel spins.", "Band gap (vdW-DF3-opt2): none, so it is a metal. Its electrons could fill whole bands, but these overlap the next by at least 1.21 eV. The density of states at the Fermi level, averaged over about 0.1 eV, is 0.17 per eV per atom."]}, "run_times": {"this_calculation": ["VASP, vdW-DF3-opt2 single point, 4 runs (8 atoms): from 16 s (250 k-points, light settings) to 48 s (250 k-points, spin-polarised, light settings) on 16 vCPUs, summing to 1.9 min.", "The learned potential PET-OMat, finite-difference Hessian to precondition DFT's relaxation (8 atoms): 9 s on 4 vCPUs (AMD EPYC).", "VASP, vdW-DF3-opt2 relaxation (8 atoms, 250 k-points, 3 steps): 71 s on 16 vCPUs (Intel Xeon).", "VASP, vdW-DF3-opt2 single point with band energies (8 atoms, 432 k-points, bands at 69 k-points): 43 s on 16 vCPUs (Intel Xeon).", "Together these used 61 vCPU-minutes."]}}